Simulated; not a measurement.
{"formula": "NaNdTiO4", "space_group": "P4/nmm", "property": "band gap under pressure", "method": {"name": "r²SCAN, from cells of slightly less and more volume with the shape and atoms relaxed, at 0 K", "program": "our DFT code", "known_error": "In our tests of r²SCAN on nine mostly stiff crystals without moments, the gap's dE/d ln V was on average 1.0 eV from the measured one and its dE/dP 7 meV per GPa, though a soft crystal's error per GPa can be many times that; none of those tests used our PAW files with 4f in the core."}, "notes": ["With 4f held in the core, the band edges are those of the other electrons, and the real crystal may have a 4f level between them.", "The remaining notes are on the crystal's structure and ground state.", "Nd is calculated as trivalent, with its 4f electrons held in the core, so their moment and levels are left out. Its PAW file is pslibrary's, regenerated with an added f projector that was set by agreement with VASP.", "The gap in r²SCAN is usually too narrow, but the 4f levels that are left out, above all Pr's and Tb's, can really lie inside a wide gap, and make the real one narrower still."], "structure": {"origin_choice": 2, "cell": {"a": 3.722, "c": 13.024}, "sites": [["Na", "2c", 0.25, 0.25, 0.0825], ["Nd", "2c", 0.25, 0.25, 0.3912], ["Ti", "2c", 0.25, 0.25, 0.773], ["O", "2c", 0.25, 0.25, 0.5704], ["O", "2c", 0.25, 0.25, 0.9071], ["O", "4f", 0.75, 0.25, 0.2645]], "relaxed_in": "r²SCAN", "starting_structure": "a calculated one from the Materials Project"}, "values": {"gap_slope_with_pressure_meV_per_GPa": 23.8, "gap_slope_with_log_volume_eV": -2.98, "least_direct_gap_slope_with_log_volume_eV": -3.5, "hydrostatic_bulk_modulus_GPa": 125}, "ground_state": {"method": "r²SCAN", "program": "our DFT code", "energy_above_hull_meV_per_atom": 0, "band_gap_eV": 3.04, "magnetic_order_without_4f_moments": "none"}, "notes_on_the_results": {"notes": ["With 2% less and more volume (steps of 0.02 in ln V), and the shape and atoms relaxed, the pressure changes by +2.63 and −2.39 GPa, which is a bulk modulus of 125 GPa. Each 1% of volume changes a by 0.29% and c by 0.41%.", "The r²SCAN gap changes by +60 meV when squeezed and by −59 meV when stretched, so dE/d ln V is −2.98 eV and dE/dP is 23.8 meV per GPa.", "The least direct gap changes by +67 meV when squeezed and by −73 meV when stretched, so its dE/d ln V is −3.50 eV and its dE/dP is 27.9 meV per GPa."]}, "run_times": {"this_property": ["Our DFT code, r²SCAN relaxation in a fixed cell, 5 runs (14 atoms, 196 k-points): from 12 s to 21 s (both of those: 6 steps) on 16 vCPUs (AMD EPYC), summing to 73 s.", "Our DFT code, r²SCAN single point with band energies, 3 runs (14 atoms, 50 k-points, bands at 26 k-points): 9 to 11 s each on 4 vCPUs (AMD EPYC), summing to 29 s.", "Together these used 21 vCPU-minutes."]}}